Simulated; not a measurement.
{"formula": "BaY2O4", "space_group": "Cmcm", "property": "spin–orbit splittings at the band edges", "method": {"name": "r²SCAN with spin–orbit coupling", "program": "dft", "known_error": "In our tests on 11 semiconductors with no atom heavier than tellurium, r²SCAN's split-off energies were typically 5% under the measured ones (in Carrier and Wei, arXiv:cond-mat/0403409), while its gaps are usually too narrow, and its spin splittings have had only one test against measurement (Sakano et al., arXiv:1205.3005)."}, "notes": ["The bands, and so the gap, were made self-consistent with spin–orbit coupling, with no atom moved.", "The crystal has an inversion, which with time reversal keeps every level twofold, so no band's spins are split.", "Coordinates of k are in the reciprocal axes of the conventional cell.", "The remaining notes are on the crystal's structure and ground state.", "The gap in r²SCAN is typically 20 to 30% too narrow, by our tests."], "caution": "The crystal's structure or ground state is in some doubt; see the notes after the results.", "structure": {"cell": {"a": 3.429, "b": 11.31, "c": 11.411}, "sites": [["Ba", "4c", 0, 0.1124, 0.25], ["Y", "8f", 0, 0.3656, 0.0708], ["O", "4a", 0, 0, 0], ["O", "4c", 0, 0.44, 0.25], ["O", "8f", 0, 0.261, 0.6022]], "relaxed_in": "r²SCAN", "starting_structure": "a calculated one from the Alexandria database"}, "values": {"r²SCAN_gap_without_the_coupling_eV": 3.43, "r²SCAN_gap_with_the_coupling_eV": 3.42, "valence_top_at": "near k = (0.25, 0, 0.5)", "conduction_bottom_at": "zone-boundary point k = (0, 1, 0)", "valence_spin_splitting_meV": 0, "valence_spin_splitting_coefficient_α_eV_Å": 0, "conduction_spin_splitting_meV": 0, "conduction_spin_splitting_coefficient_α_eV_Å": 0}, "ground_state": {"method": "r²SCAN", "program": "dft", "energy_above_hull_meV_per_atom": 44, "magnetic_order": "none"}, "notes_on_the_results": {"notes": ["Without the coupling, neither edge is a threefold level that lies clear of the other bands, so no split-off energy is given.", "The remaining notes are on the crystal's structure and ground state.", "The crystal lies 44 meV per atom above another structure of this formula, one from the Materials Project in space group Pnma."]}, "run_times": {"this_property": ["r²SCAN+SOC single point with band energies (14 atoms, 48 k-points, with a search for the band edges over many further k-points): 17 s on 16 vCPUs (AMD EPYC)."]}}